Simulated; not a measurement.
{"formula": "GaZrBr5", "space_group": "C2/c", "property": "electric field gradients and quadrupole couplings", "method": {"name": "r²SCAN+rVV10", "program": "dft", "known_error": "In our tests on 74 crystals, 83 quadrupole couplings of various elements lay typically 10% from the measured ones, and within 25% four times in five, though small ones can be far off."}, "notes": ["The gradients are for atoms at rest. Vzz is the tensor's principal value of largest size. A coupling is the size of eQVzz/h, for the isotope's tabulated quadrupole moment Q (Stone, IAEA, INDC(NDS)-0833, 2021). A site's number counts its element's sites in the structure's order.", "The remaining notes are on the crystal's structure and ground state.", "The gap of a halide in r²SCAN+rVV10 is typically 25 to 35% too narrow, by our tests."], "values": {"sites": {"Ga": {"Vzz_1e21_V_per_m2": -1.26, "asymmetry": 0.34, "isotope": "69Ga", "quadrupole_coupling_size_MHz": 5.21, "highest_NQR_line_MHz": 2.66}, "Zr": {"Vzz_1e21_V_per_m2": 11.2, "asymmetry": 0.16, "isotope": "91Zr", "quadrupole_coupling_size_MHz": 47.5, "highest_NQR_line_MHz": 14.2}, "Br1": {"Vzz_1e21_V_per_m2": 21.8, "asymmetry": 0.6, "Vzz_axis": "along c", "isotope": "79Br", "quadrupole_coupling_size_MHz": 163, "highest_NQR_line_MHz": 86.0}, "Br2": {"Vzz_1e21_V_per_m2": -9.04, "asymmetry": 0.48, "Vzz_axis": "at 84° to its shortest bond (to Zr)", "isotope": "79Br", "quadrupole_coupling_size_MHz": 67.5, "highest_NQR_line_MHz": 35.0}, "Br3": {"Vzz_1e21_V_per_m2": -9.11, "asymmetry": 0.63, "Vzz_axis": "at 86° to its shortest bond (to Zr)", "isotope": "79Br", "quadrupole_coupling_size_MHz": 68.0, "highest_NQR_line_MHz": 36.2}}}, "structure": {"cell": {"a": 14.664, "b": 7.518, "c": 10.081, "beta": 112.76}, "sites": [["Ga", "4e", 0, 0.419, 0.25], ["Zr", "4a", 0, 0, 0], ["Br", "4e", 0, 0.8672, 0.25], ["Br", "8f", 0.1303, 0.2381, 0.512], ["Br", "8f", 0.137, 0.2271, 0.1398]], "relaxed_in": "r²SCAN+rVV10", "starting_structure": "a calculated one from the Alexandria database"}, "ground_state": {"method": "r²SCAN+rVV10", "program": "dft", "energy_above_hull_meV_per_atom": 101, "magnetic_order": "none"}, "notes_on_the_results": {"notes": ["By Löwdin's projections, Br1's p orbital along the axis of Vzz holds 1.66 electrons, and the two across it 1.83 each on average; Br2's p orbital along the axis of Vzz holds 1.83 electrons, and the two across it 1.73 each on average; Br3's p orbital along the axis of Vzz holds 1.84 electrons, and the two across it 1.74 each on average. These counts move charge from anions to cations, so they compare only between sites with like neighbours, and to about 0.03 electron. In our tests an imbalance of under 0.2 electron followed the gradient poorly."]}, "run_times": {"this_property": ["r²SCAN+rVV10 single point with electric field gradients (14 atoms, 72 k-points): 21 s on 16 vCPUs (Intel Xeon).", "r²SCAN+rVV10 single point (14 atoms, 72 k-points): 8 s on 16 vCPUs (AMD EPYC).", "Together these used 7.7 vCPU-minutes."]}}